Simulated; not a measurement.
{"formula": "NaAgCdCl4", "space_group": "Imma", "property": "band gap", "method": {"name": "HSE06, without phonons or spin–orbit coupling, but for the values that name the coupling", "program": "dft", "known_error": "In our tests on 80 compounds of Cu or Ag, HSE06 missed the measured gap by 0.35 eV on average, and was usually too narrow."}, "notes": ["Coordinates of k are in the reciprocal axes of the conventional cell."], "structure": {"cell": {"a": 7.769, "b": 7.943, "c": 11.141}, "sites": [["Na", "4c", 0.25, 0.25, 0.25], ["Ag", "4e", 0, 0.25, 0.6404], ["Cd", "4a", 0, 0, 0], ["Cl", "8h", 0, 0.0137, 0.2306], ["Cl", "8i", 0.2324, 0.25, 1.0004]], "relaxed_in": "r²SCAN+rVV10", "starting_structure": "a calculated one from the Alexandria database"}, "values": {"band_gap_eV": 3.96, "gap_type": "direct", "valence_top_at": "Γ", "conduction_bottom_at": "Γ", "least_direct_gap_eV": 3.96, "band_gap_with_spin_orbit_eV": 3.89}, "ground_state": {"method": "r²SCAN+rVV10", "program": "dft", "energy_above_hull_meV_per_atom": 23, "band_gap_eV": 2.93, "magnetic_order": "none"}, "notes_on_the_results": {"notes": ["The valence bands are as high at the zone-boundary point k = (0.5, 0, 0.5), to within 0.01 eV.", "The gap with spin–orbit coupling is HSE06's, less the 0.07 eV that the coupling takes from the gap in r²SCAN on this structure."]}, "run_times": {"this_property": ["HSE06 single point with band energies (14 atoms, 3×3×3 k-mesh, bands at 6 k-points): 34 s on 16 vCPUs (Intel Xeon).", "r²SCAN single point, 2 runs (14 atoms): 6 s (3×3×3 k-mesh) and 9 s (5×5×5 k-mesh) on 4 vCPUs (AMD EPYC).", "r²SCAN single point with band energies (14 atoms, 3×3×3 k-mesh, bands at 45 k-points): 4 s on 16 vCPUs (AMD EPYC).", "r²SCAN single point with band energies (14 atoms, 3×3×3 k-mesh, bands at 11 k-points): 7 s on 4 vCPUs (Intel Xeon).", "r²SCAN+SOC single point with band energies (14 atoms, 3×3×3 k-mesh, with a search for the band edges over many further k-points): 12 s on 16 vCPUs (Intel Xeon).", "Together these used 15 vCPU-minutes.", "Of these, the runs added for a study of the band edges with spin–orbit coupling (methods run: r²SCAN, r²SCAN+SOC) used 5.7 vCPU-minutes.", "A calculation may also rest on runs that weren't added for it."]}}